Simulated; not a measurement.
{"formula": "LaCeTh2N4", "space_group": "P2/m", "property": "magnetic ground state among collinear orders", "method": {"name": "r²SCAN", "program": "dft", "known_error": "On compounds of Ce, Yb and the actinides in our tests, it told rightly whether a magnet has a net moment or is an antiferromagnet in 29 of 41, and gave moments to 30 of 43 that have no magnetic order. Its competing phases and elements may have used any of our builds. Put on one zero, their energies agreed within 0.13 meV per atom in nine of ten, but about one magnetic run in fifty ended in another state."}, "notes": ["The moments are spins alone, and a site's is that within a sphere whose radius is about 0.4 of its atom's shortest bond.", "The values with spin–orbit coupling rest on a further run, with no atom moved and the spins started along c. All the others leave it out. A small change in Ce's spin doesn't show that the coupling matters little.", "r²SCAN leaves the 4f electron of trivalent Ce at the Fermi level, which can make an insulator a metal. A partly filled 4f shell has several states in r²SCAN, and a calculation can end in one that is up to 0.1 eV per atom above the lowest.", "r²SCAN can give a metal moments that are too large, or that the real one lacks, and can choose the wrong order.", "The moment on Ce is the spin alone, without the orbital moment, which opposes the spin and is usually larger."], "caution": "Some of these results are doubtful; see the notes after them.", "structure": {"cell": {"a": 6.363, "b": 3.676, "c": 6.369, "beta": 109.5}, "sites": [["La", "1a", 0, 0, 0], ["Ce", "1f", 0, 0.5, 0.5], ["Th", "1e", 0.5, 0.5, 0], ["Th", "1g", 0.5, 0, 0.5], ["N", "2m", 0.2663, 0, 0.7517], ["N", "2n", 0.2708, 0.5, 0.2604]], "relaxed_in": "r²SCAN", "starting_structure": "a calculated one from the Alexandria database"}, "values": {"magnetic_order": "antiferromagnetic", "kind_of_order_is_decided_in_this_method": false, "net_moment_μB_per_formula_unit": 0.0, "site_moments_μB": {"Ce": [0.81, -0.81]}, "with_spin_orbit": {"sizes_of_spin_moments_μB": {"Ce": 0.8}}, "without_it_on_the_same_k_points": {"sizes_of_spin_moments_μB": {"Ce": 0.82}}, "list_of_orders": [{"order": "the ground state's order (spins opposed in half of the Ce–Ce pairs at 3.68 Å and all at 6.37 Å)", "energy_meV_per_magnetic_atom": -6.1}, {"order": "spins opposed in all of the Ce–Ce pairs at 3.68 Å and half at 6.37 Å", "energy_meV_per_magnetic_atom": -3.7}, {"order": "spins opposed in none of the Ce–Ce pairs at 3.68 Å and all at 6.37 Å", "energy_meV_per_magnetic_atom": -3.3}, {"order": "spins opposed in all of the Ce–Ce pairs at 3.68 Å and none at 6.37 Å", "energy_meV_per_magnetic_atom": -1.1}, {"order": "parallel spins", "energy_meV_per_magnetic_atom": 0}]}, "ground_state": {"method": "r²SCAN", "program": "dft", "energy_above_hull_meV_per_atom": 6}, "notes_on_the_results": {"notes": ["By their coarse meshes of k-points, the list's energies can be several meV off.", "The magnetic order is undecided, since the lowest states are too close to rank with confidence. One of them has a net moment of 1.1 μB per formula unit, and the values are for another. Spins are opposed in half of the Ce–Ce pairs at 3.68 Å.", "This is the lowest state found from ten collinear starts. The list's distances and energies, per Ce, are from rougher runs with fewer k-points, on the structure relaxed from parallel spins. With the full k-points, and relaxed only where that promised a gain, this state lies 3.4 meV per Ce below parallel spins. Relaxing this order promised next to no gain, so its structure is the one to which the parallel start relaxed. The list leaves out further states, from +2.2 up."]}}